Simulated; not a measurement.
{"material": "amorphous Ga₀.₇Y₀.₃O₁.₅ on 4H-SiC", "family": "amorphous insulators on GaN and silicon carbide", "design": {"channel": "4H-SiC", "host": "Ga", "guest": "Y", "share": 0.3, "nitrogen": 0}, "what": "one periodic stack of amorphous Ga₀.₇Y₀.₃O₁.₅ and 4H-SiC(0001), with two interfaces", "formula": "Ga31Y13C120H24O78Si120", "method": "Quenched from the melt with the learned potential PET-MAD, and partly relaxed in r²SCAN with the channel's inner planes held. The barriers use this stack's line-up, HSE06 edges for the channel, and dielectric-dependent PBE0 edges for the vibrating glass. The channel is two mirrored halves, whose backs are capped with hydrogen and face each other across a gap.", "check_against_measurements": {"summary": "Barriers for holes were compared with 18 photoemission values from three groups, mostly of simple oxides on GaN. A change of insulator within one group's values was 0.63 eV off, against 1.03 eV for predicting no change, but among the metal oxides alone it was hardly better than predicting no change. Barriers for electrons failed the same check (1.6 eV off, no better than no change), and oxynitrides, the interface's own dipole and the other properties are unchecked.", "properties": {"barrier for holes": {"bar": "missed, with an error in a change of 0.63 eV, where 0.5 was allowed and predicting no change gives 1.03", "least_change_taken_as_resolved": "0.65 eV"}}, "failed": {"barrier for electrons": "an error in a change of 1.63 eV, against a bar of 0.50 and 1.60 for predicting no change"}}, "known_limit": "Against 12 measured cases on GaN and SiC, ten of this method's conduction edges were within about 0.8 eV, as often high as low. MgO's was about 3 eV too low, and that of an oxide of Al and Ti 1.5 eV too high. So a change in the barrier for electrons between insulators was no better than predicting none.", "caveats": ["By our own rule, a cell is partly crystallised if its cations' strongest Bragg peak is over half a perfect crystal's. Glassy ones have 0.15 to 0.4 of it, and some lie between.", "The hybrid's gaps of these glasses can miss those of real films by about 2 eV either way. Silica's is 9.9 eV against a measured 8.9 (Afanas'ev and Stesmans, 2000), and MgO's barriers on GaN are 2.3 eV for holes and 0.1 for electrons, against a measured 1.2 and 2.8 (Supardan and colleagues, 2019)."], "quench_ps": 13.8, "partly_crystallised": false, "strongest_bragg_peak_of_the_cations": 0.206, "barriers_ev": {"electrons": -0.297, "holes": 2.371}, "r2scan_gap_at_one_k_point_ev": 2.525, "largest_force_left_ev_angstrom": 0.055, "structure_from_learned_potential": {"lattice_angstrom": [[9.228, 5.328, 0.0], [-9.228, 5.328, 0.0], [0.0, 0.0, 45.636]], "sites_fractional": [["Si", 0.0002, 0.5036, 0.6017], ["Si", 0.1649, 0.8352, 0.6011], ["Si", 0.9967, 0.0039, 0.6015], ["Si", 0.1674, 0.3394, 0.5996], ["Si", 0.3346, 0.6724, 0.6007], ["Si", 0.3324, 0.1723, 0.5991], ["Si", 0.5005, 0.5026, 0.6001], ["Si", 0.6672, 0.8367, 0.6017], ["Si", 0.4957, 0.0042, 0.5997], ["Si", 0.6683, 0.3399, 0.5999], ["Si", 0.8318, 0.6723, 0.6016], ["Si", 0.8327, 0.1693, 0.6002], ["C", 0.1656, 0.6695, 0.5871], ["C", 0.3299, 0.003, 0.5863], ["C", 0.164, 0.1695, 0.5869], ["C", 0.3344, 0.5041, 0.5867], ["C", 0.5019, 0.8391, 0.5872], ["C", 0.5003, 0.3361, 0.586], ["C", 0.6659, 0.6703, 0.587], ["C", 0.8321, 0.0026, 0.5868], ["C", 0.6659, 0.1703, 0.5873], ["C", 0.835, 0.5065, 0.5871], ["C", 0.9987, 0.8376, 0.588], ["C", 0.9991, 0.3365, 0.5868], ["Si", 0.1661, 0.6669, 0.5457], ["Si", 0.3325, 0.0001, 0.5451], ["Si", 0.1656, 0.1667, 0.5453], ["Si", 0.3335, 0.5007, 0.5453], ["Si", 0.5006, 0.8343, 0.5456], ["Si", 0.5003, 0.3338, 0.545], ["Si", 0.6665, 0.6674, 0.5456], ["Si", 0.8331, 0.0002, 0.5455], ["Si", 0.6666, 0.1672, 0.5454], ["Si", 0.8339, 0.5016, 0.5457], ["Si", 0.9995, 0.8339, 0.5459], ["Si", 0.9999, 0.334, 0.5454], ["C", 0.1667, 0.5, 0.5316], ["C", 0.3333, 0.8333, 0.5316], ["C", 0.1667, 1.0, 0.5316], ["C", 0.3333, 0.3333, 0.5316], ["C", 0.5, 0.6667, 0.5316], ["C", 0.5, 0.1667, 0.5316], ["C", 0.6667, 0.5, 0.5316], ["C", 0.8333, 0.8333, 0.5316], ["C", 0.6667, 1.0, 0.5316], ["C", 0.8333, 0.3333, 0.5316], ["C", 0.0, 0.6667, 0.5316], ["C", 0.0, 0.1667, 0.5316], ["Si", 0.1667, 0.5, 0.4901], ["Si", 0.3333, 0.8333, 0.4901], ["Si", 0.1667, 1.0, 0.4901], ["Si", 0.3333, 0.3333, 0.4901], ["Si", 0.5, 0.6667, 0.4901], ["Si", 0.5, 0.1667, 0.4901], ["Si", 0.6667, 0.5, 0.4901], ["Si", 0.8333, 0.8333, 0.4901], ["Si", 0.6667, 1.0, 0.4901], ["Si", 0.8333, 0.3333, 0.4901], ["Si", 0.0, 0.6667, 0.4901], ["Si", 0.0, 0.1667, 0.4901], ["C", 0.1667, 0.6667, 0.4763], ["C", 0.3333, 0.0, 0.4763], ["C", 0.1667, 0.1667, 0.4763], ["C", 0.3333, 0.5, 0.4763], ["C", 0.5, 0.8333, 0.4763], ["C", 0.5, 0.3333, 0.4763], ["C", 0.6667, 0.6667, 0.4763], ["C", 0.8333, 0.0, 0.4763], ["C", 0.6667, 0.1667, 0.4763], ["C", 0.8333, 0.5, 0.4763], ["C", 0.0, 0.8333, 0.4763], ["C", 0.0, 0.3333, 0.4763], ["Si", 0.1667, 0.6667, 0.435], ["Si", 0.3333, 0.0, 0.435], ["Si", 0.1667, 0.1667, 0.435], ["Si", 0.3333, 0.5, 0.435], ["Si", 0.5, 0.8333, 0.435], ["Si", 0.5, 0.3333, 0.435], ["Si", 0.6667, 0.6667, 0.435], ["Si", 0.8333, 0.0, 0.435], ["Si", 0.6667, 0.1667, 0.435], ["Si", 0.8333, 0.5, 0.435], ["Si", 0.0, 0.8333, 0.435], ["Si", 0.0, 0.3333, 0.435], ["C", 1.0, 0.5, 0.4213], ["C", 0.1667, 0.8333, 0.4213], ["C", 0.0, 0.0, 0.4213], ["C", 0.1667, 0.3333, 0.4213], ["C", 0.3333, 0.6667, 0.4213], ["C", 0.3333, 0.1667, 0.4213], ["C", 0.5, 0.5, 0.4213], ["C", 0.6667, 0.8333, 0.4213], ["C", 0.5, 1.0, 0.4213], ["C", 0.6667, 0.3333, 0.4213], ["C", 0.8333, 0.6667, 0.4213], ["C", 0.8333, 0.1667, 0.4213], ["Si", 1.0, 0.5, 0.3798], ["Si", 0.1667, 0.8333, 0.3798], ["Si", 0.0, 0.0, 0.3798], ["Si", 0.1667, 0.3333, 0.3798], ["Si", 0.3333, 0.6667, 0.3798], ["Si", 0.3333, 0.1667, 0.3798], ["Si", 0.5, 0.5, 0.3798], ["Si", 0.6667, 0.8333, 0.3798], ["Si", 0.5, 1.0, 0.3798], ["Si", 0.6667, 0.3333, 0.3798], ["Si", 0.8333, 0.6667, 0.3798], ["Si", 0.8333, 0.1667, 0.3798], ["C", 0.1667, 0.6667, 0.366], ["C", 0.3333, 0.0, 0.366], ["C", 0.1667, 0.1667, 0.366], ["C", 0.3333, 0.5, 0.366], ["C", 0.5, 0.8333, 0.366], ["C", 0.5, 0.3333, 0.366], ["C", 0.6667, 0.6667, 0.366], ["C", 0.8333, 0.0, 0.366], ["C", 0.6667, 0.1667, 0.366], ["C", 0.8333, 0.5, 0.366], ["C", 0.0, 0.8333, 0.366], ["C", 0.0, 0.3333, 0.366], ["H", 0.1667, 0.6667, 0.3425], ["H", 0.3333, 0.0, 0.3425], ["H", 0.1667, 0.1667, 0.3425], ["H", 0.3333, 0.5, 0.3425], ["H", 0.5, 0.8333, 0.3425], ["H", 0.5, 0.3333, 0.3425], ["H", 0.6667, 0.6667, 0.3425], ["H", 0.8333, 0.0, 0.3425], ["H", 0.6667, 0.1667, 0.3425], ["H", 0.8333, 0.5, 0.3425], ["H", 0.0, 0.8333, 0.3425], ["H", 0.0, 0.3333, 0.3425], ["Si", 0.0029, 0.5034, 0.0009], ["Si", 0.1692, 0.8324, 0.0004], ["Si", 0.0024, 0.0023, 0.9991], ["Si", 0.1666, 0.334, 0.9998], ["Si", 0.3346, 0.6668, 0.0015], ["Si", 0.3306, 0.1677, 0.0006], ["Si", 0.5005, 0.5038, 0.9993], ["Si", 0.6708, 0.8386, 0.9997], ["Si", 0.4976, 0.9992, 0.9993], ["Si", 0.6618, 0.3313, 0.9985], ["Si", 0.8357, 0.668, 0.0013], ["Si", 0.8321, 0.1682, 0.9985], ["C", 0.1689, 0.6683, 0.0148], ["C", 0.3328, 0.0008, 0.0136], ["C", 0.1657, 0.168, 0.0141], ["C", 0.3336, 0.4998, 0.0137], ["C", 0.5018, 0.8355, 0.0137], ["C", 0.4988, 0.3357, 0.0132], ["C", 0.6682, 0.6692, 0.0135], ["C", 0.8361, 0.0032, 0.0131], ["C", 0.6642, 0.1662, 0.0127], ["C", 0.8316, 0.498, 0.0134], ["C", 0.0031, 0.8353, 0.0134], ["C", 0.0002, 0.3347, 0.0133], ["Si", 0.167, 0.667, 0.0557], ["Si", 0.3333, 0.0, 0.0552], ["Si", 0.1662, 0.1669, 0.0552], ["Si", 0.3334, 0.4996, 0.0552], ["Si", 0.5007, 0.8342, 0.0551], ["Si", 0.5, 0.3341, 0.0548], ["Si", 0.6667, 0.667, 0.055], ["Si", 0.8339, 0.0007, 0.0547], ["Si", 0.6662, 0.1665, 0.0546], ["Si", 0.8325, 0.499, 0.055], ["Si", 0.0008, 0.834, 0.0551], ["Si", 0.9999, 0.3333, 0.0549], ["C", 0.1667, 0.5, 0.0688], ["C", 0.3333, 0.8333, 0.0688], ["C", 0.1667, 1.0, 0.0688], ["C", 0.3333, 0.3333, 0.0688], ["C", 0.5, 0.6667, 0.0688], ["C", 0.5, 0.1667, 0.0688], ["C", 0.6667, 0.5, 0.0688], ["C", 0.8333, 0.8333, 0.0688], ["C", 0.6667, 1.0, 0.0688], ["C", 0.8333, 0.3333, 0.0688], ["C", 0.0, 0.6667, 0.0688], ["C", 0.0, 0.1667, 0.0688], ["Si", 0.1667, 0.5, 0.1103], ["Si", 0.3333, 0.8333, 0.1103], ["Si", 0.1667, 1.0, 0.1103], ["Si", 0.3333, 0.3333, 0.1103], ["Si", 0.5, 0.6667, 0.1103], ["Si", 0.5, 0.1667, 0.1103], ["Si", 0.6667, 0.5, 0.1103], ["Si", 0.8333, 0.8333, 0.1103], ["Si", 0.6667, 1.0, 0.1103], ["Si", 0.8333, 0.3333, 0.1103], ["Si", 0.0, 0.6667, 0.1103], ["Si", 0.0, 0.1667, 0.1103], ["C", 0.1667, 0.6667, 0.1242], ["C", 0.3333, 0.0, 0.1242], ["C", 0.1667, 0.1667, 0.1242], ["C", 0.3333, 0.5, 0.1242], ["C", 0.5, 0.8333, 0.1242], ["C", 0.5, 0.3333, 0.1242], ["C", 0.6667, 0.6667, 0.1242], ["C", 0.8333, 0.0, 0.1242], ["C", 0.6667, 0.1667, 0.1242], ["C", 0.8333, 0.5, 0.1242], ["C", 0.0, 0.8333, 0.1242], ["C", 0.0, 0.3333, 0.1242], ["Si", 0.1667, 0.6667, 0.1655], ["Si", 0.3333, 0.0, 0.1655], ["Si", 0.1667, 0.1667, 0.1655], ["Si", 0.3333, 0.5, 0.1655], ["Si", 0.5, 0.8333, 0.1655], ["Si", 0.5, 0.3333, 0.1655], ["Si", 0.6667, 0.6667, 0.1655], ["Si", 0.8333, 0.0, 0.1655], ["Si", 0.6667, 0.1667, 0.1655], ["Si", 0.8333, 0.5, 0.1655], ["Si", 0.0, 0.8333, 0.1655], ["Si", 0.0, 0.3333, 0.1655], ["C", 1.0, 0.5, 0.1792], ["C", 0.1667, 0.8333, 0.1792], ["C", 0.0, 0.0, 0.1792], ["C", 0.1667, 0.3333, 0.1792], ["C", 0.3333, 0.6667, 0.1792], ["C", 0.3333, 0.1667, 0.1792], ["C", 0.5, 0.5, 0.1792], ["C", 0.6667, 0.8333, 0.1792], ["C", 0.5, 1.0, 0.1792], ["C", 0.6667, 0.3333, 0.1792], ["C", 0.8333, 0.6667, 0.1792], ["C", 0.8333, 0.1667, 0.1792], ["Si", 1.0, 0.5, 0.2207], ["Si", 0.1667, 0.8333, 0.2207], ["Si", 0.0, 0.0, 0.2207], ["Si", 0.1667, 0.3333, 0.2207], ["Si", 0.3333, 0.6667, 0.2207], ["Si", 0.3333, 0.1667, 0.2207], ["Si", 0.5, 0.5, 0.2207], ["Si", 0.6667, 0.8333, 0.2207], ["Si", 0.5, 1.0, 0.2207], ["Si", 0.6667, 0.3333, 0.2207], ["Si", 0.8333, 0.6667, 0.2207], ["Si", 0.8333, 0.1667, 0.2207], ["C", 0.1667, 0.6667, 0.2345], ["C", 0.3333, 0.0, 0.2345], ["C", 0.1667, 0.1667, 0.2345], ["C", 0.3333, 0.5, 0.2345], ["C", 0.5, 0.8333, 0.2345], ["C", 0.5, 0.3333, 0.2345], ["C", 0.6667, 0.6667, 0.2345], ["C", 0.8333, 0.0, 0.2345], ["C", 0.6667, 0.1667, 0.2345], ["C", 0.8333, 0.5, 0.2345], ["C", 0.0, 0.8333, 0.2345], ["C", 0.0, 0.3333, 0.2345], ["H", 0.1667, 0.6667, 0.258], ["H", 0.3333, 0.0, 0.258], ["H", 0.1667, 0.1667, 0.258], ["H", 0.3333, 0.5, 0.258], ["H", 0.5, 0.8333, 0.258], ["H", 0.5, 0.3333, 0.258], ["H", 0.6667, 0.6667, 0.258], ["H", 0.8333, 0.0, 0.258], ["H", 0.6667, 0.1667, 0.258], ["H", 0.8333, 0.5, 0.258], ["H", 0.0, 0.8333, 0.258], ["H", 0.0, 0.3333, 0.258], ["Ga", 0.2316, 0.3417, 0.736], ["O", 0.8461, 0.9017, 0.7557], ["O", 0.0073, 0.3651, 0.8852], ["O", 0.5707, 0.2503, 0.738], ["Y", 0.5985, 0.9552, 0.669], ["O", 0.358, 0.5071, 0.6826], ["O", 0.9877, 0.8664, 0.6934], ["O", 0.8315, 0.1755, 0.9632], ["O", 0.1878, 0.218, 0.8251], ["O", 0.2917, 0.8948, 0.907], ["Y", 0.9852, 0.3342, 0.9347], ["Ga", 0.5239, 0.2161, 0.6985], ["O", 0.6623, 0.6932, 0.9165], ["O", 0.5786, 0.3557, 0.9007], ["Ga", 0.3397, 0.8197, 0.9425], ["O", 0.7808, 0.3529, 0.8514], ["Ga", 0.3155, 0.0079, 0.6531], ["O", 0.1712, 0.3392, 0.636], ["Ga", 0.5154, 0.5894, 0.7071], ["O", 0.1731, 0.8146, 0.9634], ["O", 0.172, 0.8438, 0.6371], ["O", 0.878, 0.4092, 0.7424], ["O", 0.8851, 0.1692, 0.7433], ["Ga", 0.2152, 0.8562, 0.772], ["O", 0.1734, 0.3551, 0.7749], ["Ga", 0.1214, 0.8393, 0.8857], ["O", 0.6643, 0.1826, 0.6834], ["O", 0.1621, 0.2034, 0.6815], ["O", 0.1502, 0.1409, 0.7381], ["O", 0.3188, 0.1638, 0.9648], ["Ga", 0.1404, 0.0456, 0.7032], ["O", 0.5064, 0.3631, 0.6824], ["Ga", 0.8392, 0.8423, 0.6649], ["O", 0.6944, 0.6629, 0.6883], ["Y", 0.6837, 0.5179, 0.933], ["Ga", 0.5582, 0.0137, 0.8027], ["O", 0.394, 0.7993, 0.6935], ["O", 0.6131, 0.0079, 0.7362], ["O", 0.3121, 0.7001, 0.8478], ["Ga", 0.8537, 0.2856, 0.8211], ["O", 0.7087, 0.2069, 0.7919], ["O", 0.031, 0.6529, 0.8653], ["O", 0.8475, 0.8287, 0.8163], ["Ga", 0.5244, 0.6915, 0.9421], ["O", 0.594, 0.7908, 0.859], ["O", 0.3407, 0.6807, 0.6356], ["Ga", 0.7681, 0.9222, 0.8399], ["O", 0.5921, 0.1117, 0.8965], ["O", 0.4291, 0.4388, 0.7351], ["O", 0.8184, 0.4933, 0.6845], ["Ga", 0.8244, 0.3478, 0.661], ["O", 0.3129, 0.7421, 0.7624], ["Ga", 0.0047, 0.1846, 0.658], ["O", 0.3422, 0.6697, 0.9655], ["O", 0.6439, 0.9045, 0.8042], ["Ga", 0.5965, 0.2277, 0.866], ["O", 0.8482, 0.6703, 0.9653], ["Y", 0.0988, 0.5436, 0.7669], ["Y", 0.0587, 0.2026, 0.8674], ["Ga", 0.9154, 0.4684, 0.8803], ["O", 0.0257, 0.1599, 0.9168], ["O", 0.4499, 0.5674, 0.8099], ["O", 0.999, 0.4958, 0.6374], ["O", 0.9759, 0.3259, 0.6797], ["Y", 0.8571, 0.9125, 0.9219], ["O", 0.4241, 0.3021, 0.7883], ["Ga", 0.1714, 0.1745, 0.9421], ["O", 0.7045, 0.5681, 0.7574], ["O", 0.5039, 0.4883, 0.6357], ["O", 0.9927, 0.8044, 0.9151], ["O", 0.1312, 0.9729, 0.7894], ["Ga", 0.442, 0.8214, 0.7327], ["O", 0.3261, 0.0562, 0.6923], ["Ga", 0.5437, 0.3869, 0.7575], ["O", 0.9818, 0.0086, 0.6381], ["Y", 0.6585, 0.7287, 0.7803], ["O", 0.6405, 0.3257, 0.9627], ["O", 0.8795, 0.9784, 0.8741], ["O", 0.6775, 0.8442, 0.6378], ["Y", 0.8735, 0.6504, 0.7213], ["O", 0.8933, 0.1375, 0.8273], ["Ga", 0.7158, 0.2099, 0.7509], ["O", 0.566, 0.7422, 0.7338], ["Ga", 0.4334, 0.6184, 0.848], ["O", 0.4801, 0.0095, 0.636], ["Ga", 0.412, 0.3425, 0.8831], ["O", 0.1484, 0.9391, 0.8514], ["O", 0.0723, 0.7306, 0.7459], ["O", 0.3299, 0.1746, 0.6355], ["Ga", 0.0002, 0.6741, 0.9436], ["O", 0.4475, 0.772, 0.9174], ["Y", 0.4699, 0.1534, 0.9305], ["O", 0.5132, 0.0564, 0.8396], ["O", 0.8207, 0.6809, 0.6378], ["Ga", 0.9614, 0.3282, 0.7188], ["Ga", 0.6753, 0.51, 0.6608], ["O", 0.6749, 0.8435, 0.9639], ["O", 0.8882, 0.5065, 0.9183], ["Ga", 0.7713, 0.9715, 0.7286], ["Ga", 0.3412, 0.3456, 0.6608], ["O", 0.8351, 0.1718, 0.6367], ["O", 0.1563, 0.462, 0.7244], ["O", 0.5069, 0.5214, 0.963], ["O", 0.1014, 0.7273, 0.8051], ["O", 0.2911, 0.1951, 0.9089], ["Y", 0.4721, 0.8921, 0.877], ["O", 0.3416, 0.4566, 0.8716], ["O", 0.4628, 0.2736, 0.8512], ["O", 0.0168, 0.5199, 0.965], ["O", 0.0141, 0.0074, 0.9632], ["O", 0.1645, 0.3284, 0.9635], ["Ga", 0.3126, 0.3784, 0.8028], ["Ga", 0.1303, 0.6254, 0.8348], ["Y", 0.2104, 0.583, 0.672], ["O", 0.6811, 0.3555, 0.6358], ["O", 0.0298, 0.4521, 0.8139], ["O", 0.3976, 0.0021, 0.7847], ["Y", 0.3334, 0.1121, 0.8192], ["Ga", 0.0245, 0.8421, 0.8199], ["O", 0.4759, 0.9902, 0.963], ["Y", 0.0152, 0.0959, 0.7808], ["O", 0.8073, 0.984, 0.6883]]}, "structure_after_r2scan": {"lattice_angstrom": [[9.228, 5.328, 0.0], [-9.228, 5.328, 0.0], [0.0, 0.0, 45.636]], "sites_fractional": [["Si", 0.9999, 0.4993, 0.602], ["Si", 0.1636, 0.8315, 0.6009], ["Si", 0.9954, 0.9996, 0.6012], ["Si", 0.1675, 0.3363, 0.5995], ["Si", 0.3348, 0.6697, 0.6013], ["Si", 0.3321, 0.1688, 0.5988], ["Si", 0.5006, 0.4986, 0.6004], ["Si", 0.6665, 0.8327, 0.6013], ["Si", 0.4959, 0.0009, 0.5996], ["Si", 0.6679, 0.3353, 0.5998], ["Si", 0.8308, 0.6678, 0.6015], ["Si", 0.8325, 0.1659, 0.5998], ["C", 0.1656, 0.6662, 0.5875], ["C", 0.3298, 0.0, 0.5863], ["C", 0.1637, 0.1666, 0.5869], ["C", 0.3347, 0.5019, 0.5871], ["C", 0.5011, 0.8359, 0.5873], ["C", 0.5002, 0.3329, 0.5861], ["C", 0.6653, 0.6665, 0.587], ["C", 0.8315, 0.9993, 0.5866], ["C", 0.6657, 0.1669, 0.587], ["C", 0.8347, 0.5029, 0.5874], ["C", 0.9977, 0.8338, 0.5879], ["C", 0.9994, 0.3336, 0.5867], ["Si", 0.1661, 0.6662, 0.5459], ["Si", 0.3325, 0.9997, 0.5451], ["Si", 0.1655, 0.1662, 0.5453], ["Si", 0.3337, 0.5005, 0.5456], ["Si", 0.5004, 0.8337, 0.5457], ["Si", 0.5003, 0.3333, 0.545], ["Si", 0.6663, 0.6665, 0.5456], ["Si", 0.8329, 0.9997, 0.5454], ["Si", 0.6665, 0.1665, 0.5453], ["Si", 0.834, 0.5011, 0.5458], ["Si", 0.9992, 0.8332, 0.5458], ["Si", 0.0, 0.3336, 0.5454], ["C", 0.1667, 0.5, 0.5316], ["C", 0.3333, 0.8333, 0.5316], ["C", 0.1667, 1.0, 0.5316], ["C", 0.3333, 0.3333, 0.5316], ["C", 0.5, 0.6667, 0.5316], ["C", 0.5, 0.1667, 0.5316], ["C", 0.6667, 0.5, 0.5316], ["C", 0.8333, 0.8333, 0.5316], ["C", 0.6667, 1.0, 0.5316], ["C", 0.8333, 0.3333, 0.5316], ["C", 0.0, 0.6667, 0.5316], ["C", 0.0, 0.1667, 0.5316], ["Si", 0.1667, 0.5, 0.4901], ["Si", 0.3333, 0.8333, 0.4901], ["Si", 0.1667, 1.0, 0.4901], ["Si", 0.3333, 0.3333, 0.4901], ["Si", 0.5, 0.6667, 0.4901], ["Si", 0.5, 0.1667, 0.4901], ["Si", 0.6667, 0.5, 0.4901], ["Si", 0.8333, 0.8333, 0.4901], ["Si", 0.6667, 1.0, 0.4901], ["Si", 0.8333, 0.3333, 0.4901], ["Si", 0.0, 0.6667, 0.4901], ["Si", 0.0, 0.1667, 0.4901], ["C", 0.1667, 0.6667, 0.4763], ["C", 0.3333, 0.0, 0.4763], ["C", 0.1667, 0.1667, 0.4763], ["C", 0.3333, 0.5, 0.4763], ["C", 0.5, 0.8333, 0.4763], ["C", 0.5, 0.3333, 0.4763], ["C", 0.6667, 0.6667, 0.4763], ["C", 0.8333, 0.0, 0.4763], ["C", 0.6667, 0.1667, 0.4763], ["C", 0.8333, 0.5, 0.4763], ["C", 0.0, 0.8333, 0.4763], ["C", 0.0, 0.3333, 0.4763], ["Si", 0.1667, 0.6667, 0.435], ["Si", 0.3333, 0.0, 0.435], ["Si", 0.1667, 0.1667, 0.435], ["Si", 0.3333, 0.5, 0.435], ["Si", 0.5, 0.8333, 0.435], ["Si", 0.5, 0.3333, 0.435], ["Si", 0.6667, 0.6667, 0.435], ["Si", 0.8333, 0.0, 0.435], ["Si", 0.6667, 0.1667, 0.435], ["Si", 0.8333, 0.5, 0.435], ["Si", 0.0, 0.8333, 0.435], ["Si", 0.0, 0.3333, 0.435], ["C", 1.0, 0.5, 0.4213], ["C", 0.1667, 0.8333, 0.4213], ["C", 0.0, 0.0, 0.4213], ["C", 0.1667, 0.3333, 0.4213], ["C", 0.3333, 0.6667, 0.4213], ["C", 0.3333, 0.1667, 0.4213], ["C", 0.5, 0.5, 0.4213], ["C", 0.6667, 0.8333, 0.4213], ["C", 0.5, 1.0, 0.4213], ["C", 0.6667, 0.3333, 0.4213], ["C", 0.8333, 0.6667, 0.4213], ["C", 0.8333, 0.1667, 0.4213], ["Si", 1.0, 0.5, 0.3798], ["Si", 0.1667, 0.8333, 0.3798], ["Si", 0.0, 0.0, 0.3798], ["Si", 0.1667, 0.3333, 0.3798], ["Si", 0.3333, 0.6667, 0.3798], ["Si", 0.3333, 0.1667, 0.3798], ["Si", 0.5, 0.5, 0.3798], ["Si", 0.6667, 0.8333, 0.3798], ["Si", 0.5, 1.0, 0.3798], ["Si", 0.6667, 0.3333, 0.3798], ["Si", 0.8333, 0.6667, 0.3798], ["Si", 0.8333, 0.1667, 0.3798], ["C", 0.1667, 0.6667, 0.366], ["C", 0.3333, 0.0, 0.366], ["C", 0.1667, 0.1667, 0.366], ["C", 0.3333, 0.5, 0.366], ["C", 0.5, 0.8333, 0.366], ["C", 0.5, 0.3333, 0.366], ["C", 0.6667, 0.6667, 0.366], ["C", 0.8333, 0.0, 0.366], ["C", 0.6667, 0.1667, 0.366], ["C", 0.8333, 0.5, 0.366], ["C", 0.0, 0.8333, 0.366], ["C", 0.0, 0.3333, 0.366], ["H", 0.1667, 0.6667, 0.3425], ["H", 0.3333, 0.0, 0.3425], ["H", 0.1667, 0.1667, 0.3425], ["H", 0.3333, 0.5, 0.3425], ["H", 0.5, 0.8333, 0.3425], ["H", 0.5, 0.3333, 0.3425], ["H", 0.6667, 0.6667, 0.3425], ["H", 0.8333, 0.0, 0.3425], ["H", 0.6667, 0.1667, 0.3425], ["H", 0.8333, 0.5, 0.3425], ["H", 0.0, 0.8333, 0.3425], ["H", 0.0, 0.3333, 0.3425], ["Si", 0.0036, 0.5012, 0.0007], ["Si", 0.1685, 0.8306, 0.0005], ["Si", 0.0021, 0.9993, 0.9993], ["Si", 0.1671, 0.3312, 0.9996], ["Si", 0.3342, 0.6638, 0.0014], ["Si", 0.3308, 0.1656, 0.0012], ["Si", 0.5013, 0.5013, 0.9993], ["Si", 0.6714, 0.8362, 1.0], ["Si", 0.4965, 0.9961, 0.9994], ["Si", 0.6633, 0.331, 0.9989], ["Si", 0.8361, 0.6655, 0.0012], ["Si", 0.8324, 0.1662, 0.9982], ["C", 0.169, 0.6664, 0.0147], ["C", 0.3326, 0.9987, 0.0138], ["C", 0.1655, 0.1656, 0.0142], ["C", 0.3337, 0.4975, 0.0136], ["C", 0.5017, 0.833, 0.0136], ["C", 0.4993, 0.3337, 0.0134], ["C", 0.6688, 0.667, 0.0135], ["C", 0.8363, 0.0017, 0.0131], ["C", 0.6644, 0.1643, 0.0123], ["C", 0.8329, 0.4967, 0.0135], ["C", 0.0025, 0.833, 0.0135], ["C", 0.0006, 0.3327, 0.013], ["Si", 0.167, 0.6666, 0.0556], ["Si", 0.333, 0.9995, 0.0552], ["Si", 0.166, 0.1665, 0.0552], ["Si", 0.3333, 0.4991, 0.0551], ["Si", 0.5006, 0.8337, 0.055], ["Si", 0.5, 0.3338, 0.0549], ["Si", 0.6669, 0.6665, 0.055], ["Si", 0.834, 0.0006, 0.0547], ["Si", 0.6661, 0.166, 0.0544], ["Si", 0.8328, 0.4987, 0.055], ["Si", 0.0007, 0.8336, 0.0551], ["Si", 1.0, 0.333, 0.0547], ["C", 0.1667, 0.5, 0.0688], ["C", 0.3333, 0.8333, 0.0688], ["C", 0.1667, 1.0, 0.0688], ["C", 0.3333, 0.3333, 0.0688], ["C", 0.5, 0.6667, 0.0688], ["C", 0.5, 0.1667, 0.0688], ["C", 0.6667, 0.5, 0.0688], ["C", 0.8333, 0.8333, 0.0688], ["C", 0.6667, 1.0, 0.0688], ["C", 0.8333, 0.3333, 0.0688], ["C", 0.0, 0.6667, 0.0688], ["C", 0.0, 0.1667, 0.0688], ["Si", 0.1667, 0.5, 0.1103], ["Si", 0.3333, 0.8333, 0.1103], ["Si", 0.1667, 1.0, 0.1103], ["Si", 0.3333, 0.3333, 0.1103], ["Si", 0.5, 0.6667, 0.1103], ["Si", 0.5, 0.1667, 0.1103], ["Si", 0.6667, 0.5, 0.1103], ["Si", 0.8333, 0.8333, 0.1103], ["Si", 0.6667, 1.0, 0.1103], ["Si", 0.8333, 0.3333, 0.1103], ["Si", 0.0, 0.6667, 0.1103], ["Si", 0.0, 0.1667, 0.1103], ["C", 0.1667, 0.6667, 0.1242], ["C", 0.3333, 0.0, 0.1242], ["C", 0.1667, 0.1667, 0.1242], ["C", 0.3333, 0.5, 0.1242], ["C", 0.5, 0.8333, 0.1242], ["C", 0.5, 0.3333, 0.1242], ["C", 0.6667, 0.6667, 0.1242], ["C", 0.8333, 0.0, 0.1242], ["C", 0.6667, 0.1667, 0.1242], ["C", 0.8333, 0.5, 0.1242], ["C", 0.0, 0.8333, 0.1242], ["C", 0.0, 0.3333, 0.1242], ["Si", 0.1667, 0.6667, 0.1655], ["Si", 0.3333, 0.0, 0.1655], ["Si", 0.1667, 0.1667, 0.1655], ["Si", 0.3333, 0.5, 0.1655], ["Si", 0.5, 0.8333, 0.1655], ["Si", 0.5, 0.3333, 0.1655], ["Si", 0.6667, 0.6667, 0.1655], ["Si", 0.8333, 0.0, 0.1655], ["Si", 0.6667, 0.1667, 0.1655], ["Si", 0.8333, 0.5, 0.1655], ["Si", 0.0, 0.8333, 0.1655], ["Si", 0.0, 0.3333, 0.1655], ["C", 1.0, 0.5, 0.1792], ["C", 0.1667, 0.8333, 0.1792], ["C", 0.0, 0.0, 0.1792], ["C", 0.1667, 0.3333, 0.1792], ["C", 0.3333, 0.6667, 0.1792], ["C", 0.3333, 0.1667, 0.1792], ["C", 0.5, 0.5, 0.1792], ["C", 0.6667, 0.8333, 0.1792], ["C", 0.5, 1.0, 0.1792], ["C", 0.6667, 0.3333, 0.1792], ["C", 0.8333, 0.6667, 0.1792], ["C", 0.8333, 0.1667, 0.1792], ["Si", 1.0, 0.5, 0.2207], ["Si", 0.1667, 0.8333, 0.2207], ["Si", 0.0, 0.0, 0.2207], ["Si", 0.1667, 0.3333, 0.2207], ["Si", 0.3333, 0.6667, 0.2207], ["Si", 0.3333, 0.1667, 0.2207], ["Si", 0.5, 0.5, 0.2207], ["Si", 0.6667, 0.8333, 0.2207], ["Si", 0.5, 1.0, 0.2207], ["Si", 0.6667, 0.3333, 0.2207], ["Si", 0.8333, 0.6667, 0.2207], ["Si", 0.8333, 0.1667, 0.2207], ["C", 0.1667, 0.6667, 0.2345], ["C", 0.3333, 0.0, 0.2345], ["C", 0.1667, 0.1667, 0.2345], ["C", 0.3333, 0.5, 0.2345], ["C", 0.5, 0.8333, 0.2345], ["C", 0.5, 0.3333, 0.2345], ["C", 0.6667, 0.6667, 0.2345], ["C", 0.8333, 0.0, 0.2345], ["C", 0.6667, 0.1667, 0.2345], ["C", 0.8333, 0.5, 0.2345], ["C", 0.0, 0.8333, 0.2345], ["C", 0.0, 0.3333, 0.2345], ["H", 0.1667, 0.6667, 0.258], ["H", 0.3333, 0.0, 0.258], ["H", 0.1667, 0.1667, 0.258], ["H", 0.3333, 0.5, 0.258], ["H", 0.5, 0.8333, 0.258], ["H", 0.5, 0.3333, 0.258], ["H", 0.6667, 0.6667, 0.258], ["H", 0.8333, 0.0, 0.258], ["H", 0.6667, 0.1667, 0.258], ["H", 0.8333, 0.5, 0.258], ["H", 0.0, 0.8333, 0.258], ["H", 0.0, 0.3333, 0.258], ["Ga", 0.2259, 0.3169, 0.7359], ["O", 0.8365, 0.8664, 0.7556], ["O", 0.9941, 0.3421, 0.8838], ["O", 0.5602, 0.2213, 0.7379], ["Y", 0.5785, 0.9245, 0.669], ["O", 0.3541, 0.4893, 0.6831], ["O", 0.9809, 0.8501, 0.693], ["O", 0.8335, 0.1729, 0.9628], ["O", 0.1735, 0.1863, 0.8242], ["O", 0.2394, 0.8037, 0.9057], ["Y", 0.989, 0.3289, 0.9343], ["Ga", 0.5206, 0.1973, 0.6982], ["O", 0.6579, 0.6864, 0.9162], ["O", 0.5784, 0.3494, 0.9003], ["Ga", 0.3353, 0.8095, 0.9426], ["O", 0.7582, 0.3087, 0.8515], ["Ga", 0.3142, 0.0008, 0.6521], ["O", 0.172, 0.3349, 0.6361], ["Ga", 0.511, 0.5636, 0.7075], ["O", 0.172, 0.8134, 0.9635], ["O", 0.1676, 0.8393, 0.6368], ["O", 0.8664, 0.3708, 0.7428], ["O", 0.8759, 0.1327, 0.7429], ["Ga", 0.1994, 0.8205, 0.7718], ["O", 0.1649, 0.3271, 0.7747], ["Ga", 0.0872, 0.792, 0.8841], ["O", 0.6581, 0.1593, 0.6835], ["O", 0.1592, 0.1883, 0.6813], ["O", 0.1465, 0.1167, 0.7378], ["O", 0.3198, 0.161, 0.9654], ["Ga", 0.1362, 0.0277, 0.7023], ["O", 0.5049, 0.3469, 0.6826], ["Ga", 0.8322, 0.8276, 0.6647], ["O", 0.6894, 0.6427, 0.6885], ["Y", 0.6912, 0.5191, 0.9315], ["Ga", 0.5402, 0.9765, 0.8016], ["O", 0.3798, 0.7728, 0.695], ["O", 0.6003, 0.9766, 0.7377], ["O", 0.2867, 0.6573, 0.8473], ["Ga", 0.8337, 0.2467, 0.8206], ["O", 0.6905, 0.1703, 0.7915], ["O", 0.9932, 0.6137, 0.8617], ["O", 0.8275, 0.789, 0.8178], ["Ga", 0.5252, 0.686, 0.943], ["O", 0.5732, 0.7633, 0.8585], ["O", 0.3421, 0.6782, 0.6365], ["Ga", 0.7521, 0.8915, 0.8404], ["O", 0.546, 0.0733, 0.8966], ["O", 0.4233, 0.4145, 0.7358], ["O", 0.8144, 0.4734, 0.6847], ["Ga", 0.819, 0.3271, 0.6608], ["O", 0.3002, 0.7062, 0.7632], ["Ga", 0.008, 0.1776, 0.6566], ["O", 0.3398, 0.6624, 0.9653], ["O", 0.6297, 0.8712, 0.8033], ["Ga", 0.5721, 0.1857, 0.8647], ["O", 0.85, 0.6648, 0.9651], ["Y", 0.085, 0.5085, 0.7666], ["Y", 0.0459, 0.1789, 0.8666], ["Ga", 0.8902, 0.4341, 0.8798], ["O", 0.0257, 0.1495, 0.916], ["O", 0.4412, 0.535, 0.8101], ["O", 0.999, 0.4868, 0.6378], ["O", 0.9712, 0.3071, 0.6798], ["Y", 0.851, 0.9034, 0.9229], ["O", 0.4143, 0.2703, 0.7883], ["Ga", 0.1697, 0.1645, 0.9424], ["O", 0.6974, 0.5386, 0.7577], ["O", 0.5039, 0.48, 0.6361], ["O", 0.9685, 0.7765, 0.9143], ["O", 0.1121, 0.9357, 0.7891], ["Ga", 0.4301, 0.7905, 0.7338], ["O", 0.3221, 0.0406, 0.6915], ["Ga", 0.536, 0.358, 0.7578], ["O", 0.9795, 0.0011, 0.6379], ["Y", 0.6491, 0.6957, 0.7812], ["O", 0.6462, 0.3295, 0.963], ["O", 0.8638, 0.9576, 0.8746], ["O", 0.6746, 0.8346, 0.6374], ["Y", 0.866, 0.6324, 0.721], ["O", 0.8784, 0.1027, 0.8266], ["Ga", 0.7033, 0.1773, 0.7507], ["O", 0.5588, 0.7159, 0.7343], ["Ga", 0.4185, 0.5881, 0.8473], ["O", 0.4791, 0.0024, 0.636], ["Ga", 0.4047, 0.3182, 0.8836], ["O", 0.1309, 0.9025, 0.8507], ["O", 0.0638, 0.6986, 0.7445], ["O", 0.3291, 0.1688, 0.6354], ["Ga", 0.0035, 0.6665, 0.9435], ["O", 0.4636, 0.7828, 0.9191], ["Y", 0.4801, 0.1598, 0.9333], ["O", 0.4932, 0.0172, 0.8388], ["O", 0.8189, 0.6711, 0.6379], ["Ga", 0.9514, 0.2931, 0.7188], ["Ga", 0.675, 0.4954, 0.6606], ["O", 0.6774, 0.8388, 0.9642], ["O", 0.8862, 0.4873, 0.9178], ["Ga", 0.7542, 0.9331, 0.7292], ["Ga", 0.3418, 0.3329, 0.6607], ["O", 0.8358, 0.1672, 0.6362], ["O", 0.1456, 0.4311, 0.7245], ["O", 0.5096, 0.5169, 0.963], ["O", 0.084, 0.6902, 0.8042], ["O", 0.2899, 0.1752, 0.9103], ["Y", 0.4385, 0.8521, 0.8767], ["O", 0.3291, 0.4266, 0.8711], ["O", 0.4387, 0.2331, 0.852], ["O", 0.0189, 0.5154, 0.9647], ["O", 0.0133, 0.0012, 0.9633], ["O", 0.1642, 0.3216, 0.9632], ["Ga", 0.3026, 0.347, 0.8026], ["Ga", 0.1055, 0.5841, 0.8342], ["Y", 0.2039, 0.5618, 0.6715], ["O", 0.6795, 0.344, 0.6358], ["O", 0.0083, 0.413, 0.8131], ["O", 0.3794, 0.9671, 0.7843], ["Y", 0.3144, 0.0769, 0.8186], ["Ga", 0.0056, 0.8038, 0.8194], ["O", 0.4718, 0.9845, 0.9631], ["Y", 0.005, 0.0668, 0.7797], ["O", 0.7836, 0.9493, 0.6889]]}, "definitions": "The barrier for holes is the channel's valence edge less the insulator's, and that for electrons is the insulator's conduction edge less the channel's. By our own rule, the glass's valence edge passes over one filled level for every 20 anions, which in oxides usually puts it 0.2 to 0.7 eV under the highest, and with nitrogen can put it further. Its conduction edge passes over up to as many empty levels that are spread over fewer than ten atoms.", "run_times": ["r²SCAN and HSE06 on the channel's crystal (8 atoms): 8 s on 16 vCPUs (Intel Xeon).", "melt, quench and vibrations of the glass with PET-MAD, 6 runs (115 atoms): 2,493 to 2,581 s each on 4 vCPUs (AMD EPYC).", "r²SCAN relaxation of the glass in the DFT code, 6 runs (115 atoms): 159 to 598 s each on 16 vCPUs (AMD EPYC, Intel Xeon).", "levels of the glass in the DFT code, once with HSE06 and twice with dielectric-dependent PBE0, 6 runs (115 atoms): 374 to 650 s each on 16 vCPUs (AMD EPYC).", "melt and quench of the insulator on the channel with PET-MAD, 10 runs (290 atoms): 979 to 1,820 s each on 16 vCPUs (AMD EPYC, Intel Xeon).", "r²SCAN relaxation of the stack in the DFT code, 10 runs (386 atoms): 219 to 975 s each on 16 vCPUs (Intel Xeon)."]}